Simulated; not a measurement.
{"material": "amorphous SiO₂/largely crystalline HfO₂ with an oxide layer of 75% P and 25% Ga", "family": "dipole layers between amorphous silica and largely crystalline hafnia", "design": {"dopant": "P", "codopant": "Ga", "share": 25}, "added_cations_1e14_per_cm2": {"Ga": 1.81, "P": 5.44}, "method": "Learned potentials made this structure. NEP89 quenched the two films, and PET-MAD relaxed them, and then, with every mass set to 25 u, melted the middle of the stack at 5000 K, held it at 3200 K for 4.5 ps, cooled it to 1400 K in 9 ps and then to 100 K, and relaxed it. r²SCAN at 500 eV (PAW, Γ point, dipole correction) then relaxed it for up to 12 steps, towards 0.12 eV/Å. Atoms tagged 0 stayed where the potentials put them, and those tagged 2 moved as one body. The undoped stacks' and crystalline oxides' values were calculated beforehand in the DFT code, with the same PAW files. A threshold shift is the vacuum step of a blank, which is the same stack with a layer of HfO₂, less this stack's. In trials with P alone, no chain of bonds joined the silica to the hafnia in 3 of 16 cells. The shift of such a cell is that of two separate faces with the oxide between them, and not of a bonded gate stack.", "check_against_measurements": "This method missed its check: for six elements, differences between mean shifts were 0.32 V off, where 0.25 was allowed and predicting no change gives 0.44. That supports a large change's direction, and not its size. The other quantities are unchecked. No measured shift was compared for Ga. No measured shift was compared for P.", "limits": "There is no silicon channel, gate metal or fixed charge, and the layer was put at the interface by hand. The potentials have no explicit long-range electrostatics. PET-MAD's energies favour large dipoles more than r²SCAN's do, so it probably exaggerates differences between layers. The slab's free faces can set its gap. The melt's height is fixed by an assumed volume for each oxide, which the added thickness mostly repeats.", "note": "This is one small glass. Its step scatters from glass to glass by 0.6 to 1.2 V, depending on the layer, so only the mean of many is a prediction. A state's shares are as the DFT code divides it among the atoms, and another division would give other shares.", "zero_of_the_shifts": "The blank only adds HfO₂ to HfO₂, which should shift nothing, yet its vacuum step lies 0.26 ± 0.05 V from that of the stack with no layer, for an unknown cause. So the zero of these shifts is unsure by about that much, and those from the blank were mostly more negative than the measured ones.", "threshold_shift_of_all_cells_V": {"mean": -0.287, "standard_error": 0.1, "cells": 124, "mean_from_the_stack_with_no_layer": -0.021}, "r2SCAN": {"vacuum_step_hafnia_less_silica_eV": -0.556, "slab_gap_eV": 3.993, "highest_filled_state_shares": {"Si": 0.0, "O": 0.95, "Hf": 0.05, "Ga": 0.0, "P": 0.0}, "lowest_empty_state_shares": {"Si": 0.03, "O": 0.36, "Hf": 0.6, "Ga": 0.0, "P": 0.01}, "threshold_shift_V": -0.817, "largest_force_left_eV_per_angstrom": 0.084, "dopants": {"Ga": {"effective_coordination_number": 3.97, "oxygen_bond_angstrom": 1.841, "share_of_its_oxygens_on_Si": 0.5, "share_of_its_oxygens_on_Hf": 0.25}, "P": {"effective_coordination_number": 3.92, "oxygen_bond_angstrom": 1.537, "share_of_its_oxygens_on_Si": 0.26, "share_of_its_oxygens_on_Hf": 0.57}}, "Si_O_Si_bridges": 42, "oxygens_on_one_Si": 12, "O_O_bonds": 0}, "structure_from_the_learned_potentials": {"cell_angstrom": [10.5, 10.5, 30.0], "elements": "Si Si Si O Si O Si O O O O Si Si Si Si O O Si O Si Si O O Si O Si O O Si O O Si O Si O Si Si O Si Si Si O O O O O O O O Si O O O O Si O O O O O O O O O O O O O O O O O O Hf Hf O O O O O O O O O Hf O O O O O O O O Hf O O O Hf O Hf O O Hf O Hf Hf Hf O O O Hf O O Hf Hf O O Hf O O Hf Hf O O O Hf Hf O O Hf Hf O Hf O O O O Hf Hf O O Hf O O O O O O O O Ga O O P P O P P O O O Ga O O O P O O P O", "tags": "10111100011101110101110110100110100001000111000001010100100100000101011121111211211122212221211122121122112222222211222211212111121121211212122111111111111111111111111111", "positions_angstrom": [[2.603, 7.027, 11.535], [4.583, 10.281, 6.22], [7.239, 7.166, 10.779], [1.604, 8.262, 11.956], [0.072, 8.781, 11.795], [8.338, 3.919, 10.242], [7.96, 3.932, 8.606], [3.571, 0.845, 5.462], [2.392, 4.998, 7.724], [4.69, 4.687, 13.412], [5.982, 6.912, 9.764], [9.272, 6.554, 13.634], [2.43, 1.911, 5.979], [6.865, 10.165, 14.546], [4.429, 3.214, 10.472], [3.058, 0.745, 10.03], [4.439, 0.126, 7.823], [1.786, 4.089, 11.823], [9.932, 1.533, 7.478], [9.277, 3.989, 11.569], [9.028, 0.916, 11.403], [8.488, 10.285, 14.461], [4.771, 2.489, 9.0], [6.479, 9.888, 11.677], [5.331, 4.471, 10.726], [3.667, 1.329, 8.624], [2.898, 6.738, 9.931], [2.744, 3.464, 5.55], [8.448, 7.494, 6.777], [9.439, 8.589, 16.8], [7.473, 0.661, 11.732], [3.612, 7.319, 6.507], [1.928, 5.657, 12.142], [7.721, 10.218, 6.038], [0.664, 5.128, 5.858], [2.115, 6.365, 8.555], [6.062, 6.389, 8.245], [9.068, 2.409, 12.262], [2.249, 4.91, 6.099], [8.604, 1.15, 8.332], [9.87, 1.815, 5.874], [2.849, 3.595, 10.707], [10.316, 8.583, 10.22], [8.636, 6.573, 10.196], [9.361, 3.34, 5.537], [0.924, 1.578, 5.409], [7.606, 2.42, 8.147], [9.434, 7.773, 8.054], [8.337, 8.736, 5.736], [9.906, 7.244, 9.444], [4.711, 6.505, 7.385], [6.125, 9.625, 13.214], [7.852, 10.403, 7.651], [10.098, 10.36, 12.025], [9.651, 4.77, 6.28], [9.295, 4.494, 7.853], [0.601, 6.218, 9.164], [6.132, 10.405, 5.693], [3.072, 6.178, 5.451], [9.134, 5.118, 12.762], [4.128, 8.732, 5.92], [7.008, 7.414, 7.47], [8.808, 6.131, 5.946], [6.715, 4.896, 8.235], [2.352, 7.602, 7.516], [4.058, 7.213, 12.154], [8.712, 0.802, 5.295], [7.341, 8.776, 10.915], [2.51, 1.845, 7.606], [9.179, 1.016, 9.827], [6.851, 6.462, 12.15], [0.326, 3.874, 11.154], [8.693, 1.658, 24.632], [10.296, 4.094, 17.139], [3.768, 0.04, 20.554], [0.484, 5.932, 17.788], [2.364, 6.721, 19.834], [8.662, 3.408, 22.677], [0.262, 1.637, 14.261], [9.004, 3.876, 18.645], [1.008, 8.644, 24.705], [10.405, 6.532, 14.757], [4.684, 4.882, 20.973], [6.358, 3.85, 18.119], [4.817, 5.146, 23.162], [8.696, 8.65, 24.641], [8.66, 10.397, 22.685], [1.089, 2.858, 17.957], [5.937, 3.399, 22.865], [3.447, 1.65, 24.644], [8.665, 6.908, 22.676], [4.745, 1.693, 21.099], [0.692, 6.902, 22.876], [9.015, 3.5, 20.568], [6.423, 8.86, 15.505], [8.802, 6.825, 19.191], [3.448, 8.641, 24.632], [7.406, 6.899, 24.258], [10.151, 5.187, 20.972], [10.073, 5.154, 23.163], [5.581, 6.438, 14.857], [3.924, 0.509, 16.962], [7.401, 3.404, 24.258], [3.413, 6.879, 22.684], [4.175, 6.765, 20.484], [0.373, 6.882, 19.804], [10.073, 8.649, 23.175], [3.407, 10.403, 22.687], [3.408, 3.39, 22.678], [3.446, 5.137, 24.638], [10.073, 1.651, 23.17], [1.006, 1.652, 24.7], [1.003, 5.152, 24.696], [7.404, 10.401, 24.266], [8.795, 1.721, 14.378], [2.36, 2.063, 15.497], [0.685, 3.401, 22.879], [2.157, 10.397, 24.275], [6.257, 8.647, 24.689], [0.686, 10.399, 22.892], [5.727, 3.261, 20.126], [7.47, 5.541, 18.367], [6.252, 5.15, 24.687], [9.849, 1.653, 21.042], [8.693, 5.158, 24.628], [6.596, 2.869, 16.357], [2.037, 1.228, 17.52], [6.612, 1.286, 14.79], [7.365, 1.963, 20.294], [2.156, 6.893, 24.268], [8.42, 0.25, 20.518], [2.322, 0.449, 19.352], [4.816, 1.651, 23.167], [4.401, 8.666, 21.076], [6.254, 1.656, 24.691], [7.321, 4.652, 20.444], [6.096, 6.788, 19.618], [4.824, 8.645, 23.165], [7.785, 7.379, 20.804], [5.932, 10.4, 22.881], [6.362, 1.098, 17.337], [2.157, 3.397, 24.266], [5.938, 6.896, 22.867], [8.622, 2.672, 16.09], [0.617, 3.872, 15.239], [6.913, 4.192, 14.619], [4.901, 4.108, 15.878], [1.933, 3.197, 13.212], [4.637, 1.978, 11.561], [3.127, 0.139, 12.518], [5.161, 5.795, 11.972], [0.518, 0.014, 17.039], [9.851, 8.303, 21.019], [5.505, 4.808, 14.671], [3.896, 0.593, 11.38], [9.176, 10.251, 18.707], [1.349, 2.697, 14.584], [10.182, 9.481, 17.827], [5.129, 10.267, 19.05], [8.693, 5.441, 16.702], [4.534, 2.196, 18.639], [9.935, 6.844, 16.501], [5.089, 10.164, 10.885], [9.569, 7.797, 12.628], [6.736, 6.949, 16.95], [6.729, 7.332, 15.506], [0.607, 8.589, 18.635], [7.941, 7.089, 14.581], [4.997, 0.859, 17.987], [7.224, 9.188, 20.765]]}, "structure_after_r2SCAN": {"cell_angstrom": [10.5, 10.5, 30.0], "elements": "Si Si Si O Si O Si O O O O Si Si Si Si O O Si O Si Si O O Si O Si O O Si O O Si O Si O Si Si O Si Si Si O O O O O O O O Si O O O O Si O O O O O O O O O O O O O O O O O O Hf Hf O O O O O O O O O Hf O O O O O O O O Hf O O O Hf O Hf O O Hf O Hf Hf Hf O O O Hf O O Hf Hf O O Hf O O Hf Hf O O O Hf Hf O O Hf Hf O Hf O O O O Hf Hf O O Hf O O O O O O O O Ga O O P P O P P O O O Ga O O O P O O P O", "tags": "10111100011101110101110110100110100001000111000001010100100100000101011121111211211122212221211122121122112222222211222211212111121121211212122111111111111111111111111111", "positions_angstrom": [[2.615, 6.864, 11.568], [4.583, 10.281, 6.22], [7.226, 7.061, 10.792], [1.645, 8.126, 11.986], [0.109, 8.63, 11.827], [8.4, 3.816, 10.23], [7.96, 3.932, 8.606], [3.571, 0.845, 5.462], [2.392, 4.998, 7.724], [4.89, 4.441, 13.551], [5.964, 6.858, 9.773], [9.487, 6.306, 13.613], [2.43, 1.911, 5.979], [7.096, 9.792, 14.626], [4.491, 3.149, 10.494], [3.112, 0.672, 10.016], [4.439, 0.126, 7.823], [1.848, 3.911, 11.787], [9.932, 1.533, 7.478], [9.348, 3.784, 11.552], [9.004, 0.756, 11.389], [8.717, 9.845, 14.496], [4.771, 2.489, 9.0], [6.485, 9.724, 11.779], [5.422, 4.364, 10.819], [3.667, 1.329, 8.624], [2.894, 6.682, 9.946], [2.744, 3.464, 5.55], [8.448, 7.494, 6.777], [10.055, 8.146, 16.773], [7.466, 0.515, 11.798], [3.612, 7.319, 6.507], [1.89, 5.487, 12.109], [7.721, 10.218, 6.038], [0.664, 5.128, 5.858], [2.115, 6.365, 8.555], [6.062, 6.389, 8.245], [9.122, 2.217, 12.262], [2.249, 4.91, 6.099], [8.604, 1.15, 8.332], [9.87, 1.815, 5.874], [2.916, 3.54, 10.636], [10.337, 8.488, 10.25], [8.611, 6.498, 10.147], [9.361, 3.34, 5.537], [0.924, 1.578, 5.409], [7.606, 2.42, 8.147], [9.434, 7.773, 8.054], [8.337, 8.736, 5.736], [9.888, 7.189, 9.434], [4.711, 6.505, 7.385], [6.265, 9.329, 13.313], [7.852, 10.403, 7.651], [10.065, 10.208, 12.052], [9.651, 4.77, 6.28], [9.295, 4.494, 7.853], [0.594, 6.184, 9.13], [6.132, 10.405, 5.693], [3.072, 6.178, 5.451], [9.235, 4.934, 12.7], [4.128, 8.732, 5.92], [7.008, 7.414, 7.47], [8.808, 6.131, 5.946], [6.715, 4.896, 8.235], [2.352, 7.602, 7.516], [4.051, 6.971, 12.244], [8.712, 0.802, 5.295], [7.341, 8.67, 10.933], [2.51, 1.845, 7.606], [9.146, 0.907, 9.822], [6.887, 6.358, 12.173], [0.396, 3.606, 11.144], [9.418, 1.121, 24.591], [10.854, 3.654, 17.124], [4.408, -0.477, 20.49], [1.061, 5.478, 17.684], [3.02, 6.21, 19.798], [9.388, 2.872, 22.636], [0.586, 1.319, 14.13], [9.582, 3.357, 18.597], [1.734, 8.107, 24.664], [10.716, 6.219, 14.617], [5.366, 4.364, 20.944], [6.921, 3.417, 18.122], [5.543, 4.609, 23.12], [9.422, 8.113, 24.6], [9.386, 9.86, 22.644], [1.706, 2.428, 17.872], [6.663, 2.862, 22.824], [4.173, 1.114, 24.602], [9.391, 6.371, 22.635], [5.442, 1.129, 21.045], [1.418, 6.365, 22.835], [9.693, 2.98, 20.526], [6.696, 8.479, 15.6], [9.448, 6.305, 19.182], [4.174, 8.104, 24.591], [8.132, 6.362, 24.217], [10.848, 4.655, 20.916], [10.798, 4.617, 23.122], [5.845, 6.1, 15.033], [4.564, 0.156, 16.837], [8.127, 2.867, 24.217], [4.139, 6.343, 22.642], [4.82, 6.246, 20.476], [1.021, 6.376, 19.748], [10.798, 8.112, 23.133], [4.133, 9.866, 22.646], [4.134, 2.853, 22.637], [4.172, 4.6, 24.597], [10.799, 1.115, 23.129], [1.732, 1.115, 24.659], [1.729, 4.615, 24.654], [8.13, 9.864, 24.225], [9.135, 1.262, 14.322], [2.756, 1.662, 15.307], [1.411, 2.865, 22.838], [2.883, 9.86, 24.234], [6.983, 8.11, 24.648], [1.412, 9.862, 22.851], [6.401, 2.752, 20.125], [8.058, 5.082, 18.372], [6.977, 4.613, 24.646], [10.549, 1.133, 20.998], [9.419, 4.621, 24.587], [6.983, 2.477, 16.331], [2.657, 0.804, 17.441], [6.887, 0.926, 14.81], [8.051, 1.452, 20.28], [2.882, 6.356, 24.227], [9.106, -0.252, 20.502], [2.987, 0.011, 19.252], [5.542, 1.114, 23.126], [5.072, 8.154, 21.021], [6.98, 1.12, 24.65], [7.997, 4.131, 20.442], [6.772, 6.281, 19.649], [5.55, 8.108, 23.124], [8.455, 6.867, 20.807], [6.658, 9.864, 22.84], [6.993, 0.669, 17.337], [2.882, 2.861, 24.225], [6.664, 6.359, 22.826], [8.99, 2.286, 15.957], [1.029, 3.502, 15.193], [7.182, 3.895, 14.63], [5.229, 3.714, 15.972], [2.178, 2.954, 13.094], [4.674, 1.883, 11.553], [3.027, 0.142, 12.501], [5.231, 5.617, 12.137], [1.171, -0.458, 17.003], [10.56, 7.774, 20.987], [5.772, 4.478, 14.774], [3.89, 0.525, 11.402], [9.861, 9.765, 18.694], [1.711, 2.338, 14.472], [10.844, 8.999, 17.791], [5.696, 9.763, 18.93], [9.23, 5.012, 16.677], [5.153, 1.738, 18.608], [10.46, 6.394, 16.419], [5.066, 10.021, 11.046], [9.648, 7.6, 12.633], [7.228, 6.537, 17.018], [7.051, 6.963, 15.604], [1.268, 8.085, 18.574], [8.194, 6.732, 14.606], [5.606, 0.415, 17.933], [7.921, 8.678, 20.74]]}, "run_times": ["melt and quench of 2 cells with the learned potential PET-MAD, 64 runs (170 atoms): 2,056 to 5,456 s each on 4 vCPUs (AMD EPYC, Intel Xeon).", "r²SCAN relaxation, 127 runs (170 atoms): 117 to 1,226 s each on 16 vCPUs (AMD EPYC, Intel Xeon).", "HSE06 single point, 4 runs (170 atoms): 515 to 1,251 s each on 16 vCPUs (AMD EPYC, Intel Xeon)."]}